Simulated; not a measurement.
{"formula": "Cr2SnGeO8", "space_group": "C2/m", "property": "refractive index and optical absorption", "method": {"name": "r²SCAN+U by independent particles, moved to HSE06's gap, without excitons, local fields, phonons or spin–orbit coupling", "program": "dft", "known_error": "We have no test on magnets, and in our tests on 54 other crystals with direct gaps over 1.2 eV, it missed the refractive index measured below the gap by 3% on average."}, "notes": ["HSE06 can hold up moments and open a false gap in a compound that is really a metal, as many with one d electron or a mixed valence are.", "The onsets share the error of HSE06's gap. In our tests on 44 magnetic insulators of 3d metals, HSE06 missed the measured gap, mostly an edge of absorption, by 0.7 eV on average, and was usually too wide.", "Coordinates of k are in the reciprocal axes of the conventional cell.", "The remaining notes are on the crystal's structure and ground state.", "r²SCAN+U can choose the wrong magnetic order, or give one to a crystal that really has none.", "With a U, an order of the d orbitals can distort a crystal far more than it really does."], "caution": "Some of these results are doubtful; see the notes after them.", "structure": {"cell": {"a": 6.426, "b": 6.365, "c": 5.957, "beta": 91.42}, "sites": [["Cr", "4i", 0.4983, 0, 0.7432], ["Sn", "2a", 0, 0, 0], ["Ge", "2c", 0, 0, 0.5], ["O", "4i", 0.3057, 0, 0.5053], ["O", "4i", 0.3175, 0, 0.0054], ["O", "8j", 0.0008, 0.1981, 0.7323]], "relaxed_in": "r²SCAN+U (U = 1 eV on Cr)", "starting_structure": "a calculated one from the Alexandria database"}, "values": {"refractive_index_at_long_wavelengths": 2.56, "electronic_permittivity": 6.69, "refractive_index_at_589_nm": 2.85, "refractive_index_at_589_nm_by_polarisation": {"at 13° from a": 2.42, "along b": 2.82, "at 14° from c": 3.23}, "birefringence_at_long_wavelengths": 0.897, "birefringence_at_589_nm": 0.81, "abbe_number": null, "onset_of_direct_absorption_at_1_per_μm_eV": 1.76, "onset_above_band_gap_eV": 0.01, "onset_of_direct_absorption_at_10_per_μm_eV": 1.8, "direct_absorption_at_589_nm_per_μm": 15, "efficiency_of_an_ideal_solar_cell_0.5_μm_thick_by_direct_absorption_percent": 27.8}, "ground_state": {"method": "r²SCAN+U", "program": "dft", "energy_above_hull_meV_per_atom": 65, "magnetic_order": "ferromagnetic"}, "notes_on_the_results": {"notes": ["Every transition is moved up by 1.57 eV, which makes the least direct gap 1.76 eV, as in HSE06. That is also its band gap, to within 0.02 eV.", "The transition across r²SCAN+U's least direct gap, at a point near k = (0.51, 0, 0.43), is weak: its Kane energy 2|p|²/m is 0.23 eV, as a mean over polarisations. No transition at that point up to 3.0 eV higher has a mean Kane energy of 1 eV. But absorption is strong just above that gap, so the transition across the least direct gap doesn't describe the edge.", "Some polarisation reaches 1 per μm at 1.76 eV, and at 1.92 eV all of them do, a spread of 0.16 eV. The first polarisation lies at 35° from c and the last at 33° from a, 89° apart.", "Up to 9 eV, the mean ε₂, smoothed by 0.1 eV, has peaks of 5.4 at 2.5 eV and 5.8 at 7.9 eV.", "Light of 589 nm lies above the direct gap, so the index there is the real part of a complex one, which we haven't tested and which can change fast with the wavelength. The mean index doesn't rise from 656 nm to 486, where it is 3.08 and 2.62, so it has no Abbe number.", "The mean indices, the absorption, its onsets and the efficiency are from n and k averaged over the three principal polarisations, whose permittivities are the eigenvalues of the complex tensor. The electronic permittivity is the mean of those eigenvalues in the static limit, and so needn't be the mean index squared. At 589 nm the three polarisations have indices of 2.45, 2.82 and 3.27, and coefficients 4πk/λ of 2.8, 4.8 and 36 per μm. The principal polarisations aren't all linear here, so their indices differ from those of linear ones, which give the birefringence. The onsets that are given for single polarisations are for linear ones, which needn't be these. Where the polarisations differ much, a real film or powder can be far from their mean, depending on its grains' size and orientation.", "Sunlight (AM1.5G) offers 21.0 mA/cm² above the band gap of 1.75 eV, of which a film 500 nm thick on a mirror, with no reflection at its front, absorbs 20.8. With only the radiative loss of a perfect absorber with that gap, a film's efficiency would be 27.8%. That is as uncertain as the absorption near the edge.", "The shift exceeds the gap that it corrects, so the strength of the absorption near the edge is uncertain. Where that absorption is strong, the index is uncertain too, even at long wavelengths. In a magnet one shift for all transitions is crude, and those within an ion's own shell, which colour many such crystals, are missing.", "The remaining notes are on the crystal's structure and ground state.", "The crystal's relaxation began in space group Cmmm with 12 atoms in the primitive cell, and didn't keep that symmetry.", "The gap depends on the magnetic order: on the k-points of the final runs in r²SCAN+U, an order with opposed spins at +4.6 meV per Cr has a gap about 0.3 eV wider than the given order's.", "In our tests on oxides of tetravalent or pentavalent Cr, so narrow a gap in r²SCAN with a U was typically a quarter of HSE06's. So it may be several times too narrow, though the only one that we could set against measurement was too wide."]}, "run_times": {"this_property": ["HSE06 single point with band energies (12 atoms, 75 k-points, bands at 7 k-points, spin-polarised): 33 s on 16 vCPUs (AMD EPYC).", "r²SCAN+U single point with independent-particle optics (12 atoms, 384 k-points, 95 bands, k·p interpolation between the k-points, spin-polarised): 50 s on 16 vCPUs (AMD EPYC).", "r²SCAN+U single point with independent-particle optics (12 atoms, 384 k-points, 1 k-point for the optics, 25 empty bands, spin-polarised): 42 s on 16 vCPUs (AMD EPYC).", "Together these used 33 vCPU-minutes."]}}